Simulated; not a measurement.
{"formula": "Sc5ZrZn3", "space_group": "P6_3/mcm", "property": "magnetic ground state among collinear orders", "method": {"name": "r²SCAN", "program": "dft", "known_error": "On metals with no moment on V to Ni or in an f shell in our tests, it told rightly whether a magnet has a net moment or is an antiferromagnet in 4 of 7, gave moments to 7 of 18 that have no magnetic order, and made weak magnets' moments several times too large. Its competing phases and elements may have used any of our builds. Put on one zero, their energies agreed within 0.13 meV per atom in nine of ten, but about one magnetic run in fifty ended in another state."}, "notes": ["The moments are spins alone, and a site's is that within a sphere whose radius is about 0.4 of its atom's shortest bond.", "A label such as Sc2 counts that element's sites, in the structure's order.", "r²SCAN can give a metal moments that are too large, or that the real one lacks, and can choose the wrong order."], "caution": "Some of these results are doubtful; see the notes after them.", "values": {"magnetic_order": "antiferromagnetic", "kind_of_order_is_decided_in_this_method": false, "net_moment_μB_per_formula_unit": 0.0, "site_moments_μB": {"Sc2": [0.14, -0.14, 0.1, -0.1], "Zr": [0.65, -0.65]}, "list_of_orders": [{"order": "the ground state's order (spins opposed in none of the Zr–Zr pairs at 3.11 Å and 2/3 at 8.24 Å)", "energy_meV_per_magnetic_atom": -4.5}, {"order": "parallel spins", "energy_meV_per_magnetic_atom": 0}, {"order": "spins opposed in half of the Zr–Zr pairs at 3.11 Å and none at 8.24 Å", "energy_meV_per_magnetic_atom": 1.7}, {"order": "spins opposed in all of the Zr–Zr pairs at 3.11 Å and none at 8.24 Å", "energy_meV_per_magnetic_atom": 4.1}]}, "structure": {"cell": {"a": 8.242, "c": 6.223}, "sites": [["Sc", "4d", "1/3", "2/3", 0], ["Sc", "6g", 0.3292, 0, 0.25], ["Zr", "2b", 0, 0, 0], ["Zn", "6g", 0.6624, 0, 0.25]], "relaxed_in": "r²SCAN", "starting_structure": "a calculated one from the Alexandria database"}, "ground_state": {"method": "r²SCAN", "program": "dft", "energy_above_hull_meV_per_atom": 60}, "notes_on_the_results": {"notes": ["By their coarse meshes of k-points, the list's energies can be several meV off.", "The magnetic order is undecided, since the lowest states are too close to rank with confidence. One of them has a net moment of 1.5 μB per formula unit, and the values are for another. Spins are parallel out to 6.22 Å, and opposed in 2/3 of the Zr–Zr pairs at 8.24 Å and in 2/3 at 8.81 Å. The spins form alternating (100) layers, 7.1 Å apart.", "This is the lowest state found from seven collinear starts. The list's distances and energies, per Zr, are from rougher runs with fewer k-points, on the structure relaxed from parallel spins. With the full k-points, and relaxed only where that promised a gain, this state lies 3.5 meV per Zr below parallel spins. Relaxing this order promised next to no gain, so its structure is the one to which the parallel start relaxed. The list leaves out further states, from +16.5 up."]}}